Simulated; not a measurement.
{"formula": "HgUI6", "space_group": "P-1", "property": "refractive index and optical absorption", "method": {"name": "r²SCAN+rVV10 by independent particles, moved to HSE06's gap, without excitons, local fields, phonons or spin–orbit coupling", "program": "dft", "known_error": "We have no test on magnets, and in our tests on 54 other crystals with direct gaps over 1.2 eV, it missed the refractive index measured below the gap by 3% on average."}, "notes": ["Spin–orbit coupling, which is left out, splits a partly filled f shell, and may change the gap and this spectrum markedly.", "The onsets share the error of HSE06's gap. We have no test on such magnets, and in our tests on four magnetic dioxides of actinides HSE06 missed the measured gap by 0.3 eV on average.", "Coordinates of k are in the reciprocal axes of the conventional cell.", "The remaining notes are on the crystal's structure and ground state.", "A partly filled 5f shell has several states in r²SCAN, and a calculation can end in one that is up to 0.1 eV per atom above the lowest, with another gap and another ranking of the magnetic orders. An order of the 5f electrons can distort a crystal far more here than it really does: in our tests it strained a cubic one by 3.5%.", "The ground state's moments on uranium are the spins alone, without the orbital moments that spin–orbit coupling brings. The real moments on uranium, and their order, may be quite different, or they may vanish.", "r²SCAN puts the filled 5f levels of uranium too high and the empty ones too low, so the real gap may be much wider than r²SCAN's, as it was by 1.5 to 2 eV in our tests of three dioxides.", "With spin–orbit coupling a gap in r²SCAN+rVV10 is usually too narrow, so it needn't be nearer the real one than the gap without.", "r²SCAN+rVV10 can choose the wrong magnetic order, or give one to a crystal that really has none."], "caution": "The crystal's structure or ground state is in some doubt; see the notes after the results.", "structure": {"cell": {"a": 7.278, "b": 7.496, "c": 7.674, "alpha": 67.34, "beta": 73.37, "gamma": 61.31}, "sites": [["Hg", "1a", 0, 0, 0], ["U", "1g", 0, 0.5, 0.5], ["I", "2i", 0.0275, 0.257, 0.2627], ["I", "2i", 0.32, 0.0794, 0.7552], ["I", "2i", 0.3677, 0.5752, 0.2545]], "relaxed_in": "r²SCAN+rVV10", "starting_structure": "a calculated one from the Alexandria database"}, "values": {"refractive_index_at_long_wavelengths": 2.21, "electronic_permittivity": 4.89, "refractive_index_at_589_nm": 2.38, "refractive_index_at_589_nm_by_polarisation": {"at 58° from a": 2.21, "at 31° from c": 2.36, "at 44° from a": 2.55}, "birefringence_at_long_wavelengths": 0.256, "birefringence_at_589_nm": 0.34, "abbe_number": null, "onset_of_direct_absorption_at_1_per_μm_eV": 2.31, "onset_above_band_gap_eV": 0.15, "onset_of_direct_absorption_at_10_per_μm_eV": 2.97, "direct_absorption_at_589_nm_per_μm": 0, "efficiency_of_an_ideal_solar_cell_0.5_μm_thick_by_direct_absorption_percent": 13.9}, "ground_state": {"method": "r²SCAN+rVV10", "program": "dft", "energy_above_hull_meV_per_atom": 28, "magnetic_order": "ferromagnetic", "kind_of_order_is_decided_in_this_method": false}, "notes_on_the_results": {"notes": ["Every transition is moved up by 1.23 eV, which makes the least direct gap 2.27 eV, as in HSE06. The band gap in HSE06 is 2.17 eV, and without phonons nothing is absorbed between the two.", "The transition across r²SCAN+rVV10's least direct gap, at the zone-boundary point k = (0.5, 0, 0.5), is forbidden or nearly so: its Kane energy 2|p|²/m is under 0.01 eV. The first transition at that point whose mean Kane energy is 1 eV or more lies 2.33 eV higher.", "Some polarisation reaches 1 per μm at 2.30 eV, and each has done so by 2.39 eV. But they don't all reach it at once until 2.56 eV.", "Up to 9 eV, the mean ε₂, smoothed by 0.1 eV, has peaks of 1.9 at 3.1 eV, 4.1 at 4.4 eV, 6.0 at 5.8 eV and 4.7 at 7.1 eV.", "The mean index rises by 0.1249 from 656 to 486 nm, for an Abbe number of 11.1, which doesn't count, since the crystal absorbs at or near those wavelengths.", "Sunlight (AM1.5G) offers 11.2 mA/cm² above the band gap of 2.17 eV, of which a film 500 nm thick on a mirror, with no reflection at its front, absorbs 8.1 by direct transitions. With only the radiative loss of a perfect absorber with that gap, a film's efficiency would be 13.9%. That is as uncertain as the absorption near the edge.", "The shift exceeds the gap that it corrects, so the strength of the absorption near the edge is uncertain. Where that absorption is strong, the index is uncertain too, even at long wavelengths. In a magnet one shift for all transitions is crude, and those within an ion's own shell, which colour many such crystals, are missing. Local fields would lower the index and the absorption most for light polarised perpendicular to its layers. In our tests on four layered semiconductors, that index less the one within the layers was 0.2 to 0.6 too high, so a large birefringence may be half the real one, and a small one many times too small or of the wrong sign. With uranium, spin–orbit coupling could lower the edge by anything from almost nothing to about 1.2 eV, and no value from this spectrum is corrected for that. If p, d or f levels of Hg, uranium and I form a band edge, spin–orbit coupling mixes them, which can brighten a weak or forbidden transition, though not one that parity forbids, and can shrink the spread between polarisations. r²SCAN+rVV10 misplaces the f levels of uranium, so the transitions from or to them are unreliable.", "The remaining notes are on the crystal's structure and ground state.", "The crystal's relaxation began in space group C2/m with 8 atoms in the primitive cell, and didn't keep that symmetry.", "The magnetic order is undecided, since an order that lay near or below parallel spins in rougher runs has no final run on this structure."]}, "run_times": {"this_property": ["HSE06 single point with band energies, 2 runs (8 atoms, 3×3×3 k-mesh, bands at 8 k-points, spin-polarised): 27 to 56 min each on 16 vCPUs (Intel Xeon).", "PBEsol+U single point, with its SCF unconverged (8 atoms, 8 k-points, spin-polarised): 74 s on 4 vCPUs (Intel Xeon).", "PBEsol+U single point, 2 runs (8 atoms, 8 k-points, spin-polarised): 20 s to 4.0 min each on 4 vCPUs (Intel Xeon).", "PBEsol+U search for the lowest filling of the orbitals (8 atoms, 8 k-points, spin-polarised, light settings): 5.2 min on 4 vCPUs (Intel Xeon).", "r²SCAN+rVV10 single point with independent-particle optics, 2 runs (8 atoms, 5×5×5 k-mesh, spin-polarised): 9.4 min (1 k-point for the optics, 27 empty bands) and 24 min (68 empty bands, k·p interpolation between the k-points) on 16 vCPUs (Intel Xeon).", "Together these used 32 vCPU-hours."]}}